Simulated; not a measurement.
{"subject": "A step of wet etching: the Si–N bond of Si(OH)₂F–NHSiH₃, attacked in water by OH⁻ with N(CH₃)₄⁺, with 3 further water molecules", "context": "The cluster is a free molecule that stands for one site of silicon nitride, with no lattice to hold it. The etchant is met in concentrated TMAH. Clusters and etchants are crossed systematically, so this needn't be a workable etch, and one step's rate isn't a film's etch rate.", "cluster_smiles": "O[Si:1](O)(F)[NH:2][SiH3]", "etchant_smiles": "[OH-:3].C[N+](C)(C)C", "numbered_atoms": "1 is the centre, 2 leaves it, and 3 or an atom like it attacks. Protons on N, O, S and halogens are free to move, so the names are of the starting forms.", "total_charge": 0, "method": {"search": "A learned potential (OrbMol-v2), with a correction for the solvent that we fitted to DFT, searched at random for the complexes, intermediates and saddles, with protons passing directly or by way of the other molecules. It kept only paths on which the named etchant breaks the named bond, though a water may bind the centre too, and which leave the cluster's other bonds whole. So an attack by another of the molecules, on another bond or on a capping group may be faster. Most of that search ran on a quicker network that we taught to copy the potential, which then refined the lowest. All structures are closed shells, so no path by way of radicals, or of the solid's own electrons and holes, was searched.", "structures_and_vibrations": "B3LYP-D4 in PySCF, in a C-PCM continuum of water with SMD's radii (but at least 2 Å for metals), then converged the lowest candidates, followed each saddle downhill to both its ends by relaxations in short steps, and gave the vibrations, by differences of its forces. Its basis is def2-SVP on H to F, and def2-TZVP on heavier atoms without the main groups' f functions, with diffuse functions on N, chalcogens and halogens. Every structure, vibration and energy here is from DFT or beyond. ", "energies": "Final energies are single points by PySCF, in the def2-TZVPD basis with density fitting, in SMD's continuum of water at 25 °C, with SMD18's radii for Br and I and at least 2 Å for each metal. Elements past Kr have def2's scalar-relativistic core potentials, and there is no other relativity, no spin–orbit coupling and no counterpoise correction. The second continuum is C-PCM, with 1.2 times the van der Waals radii (1.32 Å for H, and at least 2.4 Å for metals) and no surface tensions. The values in a vacuum are on the same structures. There most ions with two or more negative charges don't bind their last electrons, which only the basis holds in. CCSD(T) is a composite estimate of its basis limit in a vacuum, with ωB97M-V's solvation energy added: Hartree–Fock in quadruple zeta, MP2's correlation extrapolated from triple and quadruple zeta (both by PySCF), and Psi4's DLPNO-CCSD(T) less its local MP2 in triple zeta, with its normal cut-offs, but for a tight one on pairs and looser ones on triples. The bases are jun-cc-pV(n+d)Z for H, B to F and Al to Cl, cc-pwCVnZ for the d block, and aug-cc-pwCVnZ less its highest diffuse shell for the heavier p block, with core potentials from Cu on. The d block's outer cores and the heavier p block's d shells are correlated, and other cores are frozen. On 14 small reactions of ours, the local approximation was 0.014 eV (0.6% of their mean size) from canonical CCSD(T) on average, and at most 0.04 eV (3%), and bound every complex a little too weakly.", "charges_and_bond_orders": "Charges, Wiberg's bond orders (both in intrinsic atomic orbitals) and frontier levels are ωB97M-V's in SMD. Atoms are numbered by their lines in that point's own structure, and angles are in degrees.", "free_energies": "A free energy adds to each method's energy the zero-point and thermal terms of a rigid rotor and harmonic oscillator, with Grimme's free-rotor entropy for soft modes, at 1 mol/L. Each state is the lowest arrangement that was found for it, with no symmetry number or entropy of conformers, so values are for one bond. Changes of conformer and of hydrogen bonds, the moves of protons away from an intermediate's centre or within the reactants' and products' complexes, and a metal's uptake of water are all taken to be fast.", "barriers_and_rates": "The barrier is the largest rise in free energy along the path, from the separate reactants, their complex, or any intermediate that is reached before that rise's top. B3LYP-D4, with estimated thermal terms, judges which minima off the path are so reached. But where such a minimum seemed deep enough to raise the barrier, and its way in lay within about 30 kJ/mol of that top, ωB97M-V at 25 °C settles it for all methods. Every method's barrier is along the path that is lowest by ωB97M-V, which needn't be its own lowest. Rates are Eyring's, with no tunnelling or recrossing. The continuum is that of pure water at 25 °C at every temperature, which is a rough stand-in for a hot or concentrated bath, and its own entropy is counted in the energy. Bringing molecules together costs a gas's entropy here, so a barrier from the separate reactants probably grows too fast with temperature, by roughly 15 kJ/mol in 100 K, and these rates give no reliable activation energy."}, "known_errors": "These calculations missed their check against measurements, in every method. On 31 measured rates of molecules in water, ωB97M-V's barriers are 13 kJ/mol (17%) off on average, which is over a hundredfold in rate. It orders 49 of 53 clearly different pairs of molecules' rates rightly, but its differences are about as far off as the measured ones are large. Against 19 etch rates of Si, Ge and their compounds, each taken as one site's barrier, it's 27 kJ/mol (30%) off, and orders only 16 of 21 clear pairs rightly, so it doesn't predict selectivities. Its 22 activation energies are 30 kJ/mol (51%) too low on average. No molecule tested an oxidation, fluoride's attack on Si, or any bond of Si or Ge but Si–O, and nothing tested HfO₂, ZrO₂, a low-k film or any III–V compound but AlN. For Si–N bonds, ωB97M-V's barriers are 38 kJ/mol (40%) too low on average against six etch rates of silicon nitride, and they wrongly make it faster than silica in dilute HF. Water's own path also runs in such a bath, so a barrier above water's doesn't mean that this etchant slows the step. In our own tests, three new searches in place of the one, with an earlier and less thorough way of following them up, moved 102 barriers by 4 kJ/mol (6%) on average, 13 of them by over 10, and by at most 26. Converging and vibrating the structures again in a triple-zeta basis on every atom moved 21 smaller cases' barriers by 1.2 kJ/mol (1.4%) on average, and by at most 4. The forces leave out the grid's response. Adding it, on a finer grid, moved 34 structures' free energies by 0.3 kJ/mol on average (0.4% of a typical barrier), and by at most 3.", "separate_reactants": {"about": "The zero of every level is the cluster alone at 1 mol/L, and the etchant together with its waters at 1 mol/L, each in the continuum. That leaves out the coming together of C₄H₁₂N⁺ and OH⁻ from a dilute bath, whose free energy is +6 kJ/mol by ωB97M-V at 1 mol/L, from three waters round each.", "cluster": {"centre": "Si2", "centre's_charge": 1.97, "centre's_neighbours": [{"atoms": "Si2–N5", "group": "NH(Si), which leaves", "length_ang": 1.689, "bond_order": 0.81, "charge": -1.22, "hydrogen_bonds_accepted": 0}, {"atoms": "Si2–O1", "group": "OH", "length_ang": 1.632, "bond_order": 0.77, "charge": -0.91, "hydrogen_bonds_accepted": 0, "angle_from_the_leaving_atom": 114}, {"atoms": "Si2–O3", "group": "OH", "length_ang": 1.63, "bond_order": 0.76, "charge": -0.91, "hydrogen_bonds_accepted": 0, "angle_from_the_leaving_atom": 106}, {"atoms": "Si2–F4", "group": "F", "length_ang": 1.616, "bond_order": 0.61, "charge": -0.59, "hydrogen_bonds_accepted": 0, "angle_from_the_leaving_atom": 113}], "highest_filled_eV": -10.157, "lowest_empty_eV": 0.668}, "etchant_with_its_waters": {"molecules": "C₄H₁₂N⁺ + OH⁻ + 3 H₂O", "highest_filled_eV": -9.823}}, "mechanism": "associative: the centre takes a new group, and the bond breaks afterwards", "lowest_path_found": [{"point": "the reactants' complex", "molecules": "Si₂H₅NO₂F⁻ + C₄H₁₂N⁺ + 4 H₂O", "free_energy_at_25_C_kJ_per_mol": {"ωB97M-V": -36.5, "PBE0-D3(BJ)": -38.0, "r²SCAN-D4": -38.1, "LC-ωPBE-D3(BJ)": -35.7, "ωB97M-V in C-PCM": -37.2}, "energy_without_thermal_terms_by_ωB97M-V_kJ_per_mol": -98.8, "centre": "Si2", "centre's_charge": 1.88, "centre's_neighbours": [{"atoms": "Si2–N5", "group": "NH(Si), which leaves", "length_ang": 1.719, "bond_order": 0.74, "charge": -1.21, "hydrogen_bonds_accepted": 0}, {"atoms": "Si2–O1", "group": "O", "length_ang": 1.585, "bond_order": 0.95, "charge": -1.04, "hydrogen_bonds_accepted": 3, "angle_from_the_leaving_atom": 115}, {"atoms": "Si2–O3", "group": "OH", "length_ang": 1.64, "bond_order": 0.75, "charge": -0.94, "hydrogen_bonds_accepted": 0, "angle_from_the_leaving_atom": 106}, {"atoms": "Si2–F4", "group": "F", "length_ang": 1.645, "bond_order": 0.57, "charge": -0.61, "hydrogen_bonds_accepted": 0, "angle_from_the_leaving_atom": 106}], "imaginary_modes_counted_as_real_per_cm": ["30i"]}, {"point": "saddle 1", "what": "Between the two ends of its descents, Si2–O7 forms, H17 moves from O13 to O3 and H22 moves from O7 to O13.", "unstable_mode_per_cm": "142i", "that_mode_mostly_changes": ["Si2–O7"], "free_energy_at_25_C_kJ_per_mol": {"ωB97M-V": 24.2, "PBE0-D3(BJ)": 27.1, "r²SCAN-D4": 20.2, "LC-ωPBE-D3(BJ)": 30.9, "ωB97M-V in C-PCM": 9.3}, "energy_without_thermal_terms_by_ωB97M-V_kJ_per_mol": -53.6, "centre": "Si2", "centre's_charge": 1.88, "centre's_neighbours": [{"atoms": "Si2–N5", "group": "NH(Si), which leaves", "length_ang": 1.721, "bond_order": 0.76, "charge": -1.2, "hydrogen_bonds_accepted": 0}, {"atoms": "Si2–O1", "group": "OH", "length_ang": 1.654, "bond_order": 0.73, "charge": -0.93, "hydrogen_bonds_accepted": 0, "angle_from_the_leaving_atom": 120}, {"atoms": "Si2–O3", "group": "OH", "length_ang": 1.643, "bond_order": 0.76, "charge": -0.95, "hydrogen_bonds_accepted": 0, "angle_from_the_leaving_atom": 120}, {"atoms": "Si2–F4", "group": "F", "length_ang": 1.669, "bond_order": 0.53, "charge": -0.64, "hydrogen_bonds_accepted": 0, "angle_from_the_leaving_atom": 96}, {"atoms": "Si2–O7", "group": "OH₂", "length_ang": 2.229, "bond_order": 0.23, "charge": -0.76, "hydrogen_bonds_accepted": 0, "angle_from_the_leaving_atom": 81}], "other_changing_bonds": [{"atoms": "O7–H22", "length_ang": 1.039, "bond_order": 0.63}, {"atoms": "O13–H22", "length_ang": 1.495, "bond_order": 0.22}], "other_imaginary_modes_counted_as_real_per_cm": ["24i"]}, {"point": "intermediate 1", "what": "an adduct", "molecules": "Si₂H₇NO₃F⁻ + C₄H₁₂N⁺ + 3 H₂O", "free_energy_at_25_C_kJ_per_mol": {"ωB97M-V": -28.3, "PBE0-D3(BJ)": -21.0, "r²SCAN-D4": -22.7, "LC-ωPBE-D3(BJ)": -26.2, "ωB97M-V in C-PCM": -33.9}, "energy_without_thermal_terms_by_ωB97M-V_kJ_per_mol": -105.1, "centre": "Si2", "centre's_charge": 1.85, "centre's_neighbours": [{"atoms": "Si2–N5", "group": "NH(Si), which leaves", "length_ang": 1.735, "bond_order": 0.73, "charge": -1.18, "hydrogen_bonds_accepted": 0}, {"atoms": "Si2–O1", "group": "OH", "length_ang": 1.699, "bond_order": 0.66, "charge": -0.89, "hydrogen_bonds_accepted": 1, "angle_from_the_leaving_atom": 121}, {"atoms": "Si2–O3", "group": "OH", "length_ang": 1.697, "bond_order": 0.66, "charge": -0.88, "hydrogen_bonds_accepted": 1, "angle_from_the_leaving_atom": 123}, {"atoms": "Si2–F4", "group": "F", "length_ang": 1.776, "bond_order": 0.44, "charge": -0.66, "hydrogen_bonds_accepted": 0, "angle_from_the_leaving_atom": 88}, {"atoms": "Si2–O7", "group": "OH", "length_ang": 1.748, "bond_order": 0.56, "charge": -0.9, "hydrogen_bonds_accepted": 1, "angle_from_the_leaving_atom": 92}], "imaginary_modes_counted_as_real_per_cm": ["4i"]}, {"point": "saddle 2", "what": "Between the two ends of its descents, H39 moves from O13 to N5.", "unstable_mode_per_cm": "1032i", "that_mode_mostly_changes": ["O13–H39", "N5–H39"], "free_energy_at_25_C_kJ_per_mol": {"ωB97M-V": 11.0, "PBE0-D3(BJ)": 10.8, "r²SCAN-D4": 1.4, "LC-ωPBE-D3(BJ)": 11.8, "ωB97M-V in C-PCM": 2.6}, "energy_without_thermal_terms_by_ωB97M-V_kJ_per_mol": -65.7, "centre": "Si2", "centre's_charge": 1.86, "centre's_neighbours": [{"atoms": "Si2–N5", "group": "NH₂(Si), which leaves", "length_ang": 1.91, "bond_order": 0.49, "charge": -1.05, "hydrogen_bonds_accepted": 0}, {"atoms": "Si2–O1", "group": "OH", "length_ang": 1.685, "bond_order": 0.69, "charge": -0.91, "hydrogen_bonds_accepted": 0, "angle_from_the_leaving_atom": 89}, {"atoms": "Si2–O3", "group": "OH", "length_ang": 1.691, "bond_order": 0.67, "charge": -0.89, "hydrogen_bonds_accepted": 1, "angle_from_the_leaving_atom": 88}, {"atoms": "Si2–F4", "group": "F", "length_ang": 1.743, "bond_order": 0.48, "charge": -0.66, "hydrogen_bonds_accepted": 0, "angle_from_the_leaving_atom": 176}, {"atoms": "Si2–O7", "group": "OH", "length_ang": 1.662, "bond_order": 0.72, "charge": -0.93, "hydrogen_bonds_accepted": 0, "angle_from_the_leaving_atom": 95}], "other_changing_bonds": [{"atoms": "N5–H39", "length_ang": 1.265, "bond_order": 0.47}, {"atoms": "O13–H39", "length_ang": 1.263, "bond_order": 0.39}]}, {"point": "intermediate 2", "what": "an adduct", "molecules": "Si₂H₈NO₃F + C₄H₁₂N⁺ + OH⁻ + 2 H₂O", "free_energy_at_25_C_kJ_per_mol": {"ωB97M-V": 3.7, "PBE0-D3(BJ)": 6.5, "r²SCAN-D4": -3.0, "LC-ωPBE-D3(BJ)": 6.1, "ωB97M-V in C-PCM": -4.5}, "energy_without_thermal_terms_by_ωB97M-V_kJ_per_mol": -78.6, "centre": "Si2", "centre's_charge": 1.88, "centre's_neighbours": [{"atoms": "Si2–N5", "group": "NH₂(Si), which leaves", "length_ang": 2.036, "bond_order": 0.39, "charge": -0.96, "hydrogen_bonds_accepted": 0}, {"atoms": "Si2–O1", "group": "OH", "length_ang": 1.681, "bond_order": 0.69, "charge": -0.91, "hydrogen_bonds_accepted": 0, "angle_from_the_leaving_atom": 83}, {"atoms": "Si2–O3", "group": "OH", "length_ang": 1.656, "bond_order": 0.73, "charge": -0.94, "hydrogen_bonds_accepted": 0, "angle_from_the_leaving_atom": 91}, {"atoms": "Si2–F4", "group": "F", "length_ang": 1.705, "bond_order": 0.5, "charge": -0.65, "hydrogen_bonds_accepted": 0, "angle_from_the_leaving_atom": 175}, {"atoms": "Si2–O7", "group": "OH", "length_ang": 1.654, "bond_order": 0.73, "charge": -0.94, "hydrogen_bonds_accepted": 0, "angle_from_the_leaving_atom": 91}]}, {"point": "saddle 3", "what": "Between the two ends of its descents, H22 moves from O7 to O14.", "unstable_mode_per_cm": "707i", "that_mode_mostly_changes": ["O14–H22", "O7–H22"], "free_energy_at_25_C_kJ_per_mol": {"ωB97M-V": -1.1, "PBE0-D3(BJ)": 2.9, "r²SCAN-D4": -7.3, "LC-ωPBE-D3(BJ)": 0.7, "ωB97M-V in C-PCM": -3.9}, "energy_without_thermal_terms_by_ωB97M-V_kJ_per_mol": -72.8, "note": "By ωB97M-V, with the thermal terms, it lies under a neighbouring minimum, and so is no barrier from that side.", "centre": "Si2", "centre's_charge": 1.86, "centre's_neighbours": [{"atoms": "Si2–N5", "group": "NH₂(Si), which leaves", "length_ang": 2.051, "bond_order": 0.36, "charge": -0.94, "hydrogen_bonds_accepted": 0}, {"atoms": "Si2–O1", "group": "OH", "length_ang": 1.682, "bond_order": 0.68, "charge": -0.92, "hydrogen_bonds_accepted": 0, "angle_from_the_leaving_atom": 83}, {"atoms": "Si2–O3", "group": "OH", "length_ang": 1.689, "bond_order": 0.66, "charge": -0.89, "hydrogen_bonds_accepted": 1, "angle_from_the_leaving_atom": 84}, {"atoms": "Si2–F4", "group": "F", "length_ang": 1.72, "bond_order": 0.5, "charge": -0.65, "hydrogen_bonds_accepted": 0, "angle_from_the_leaving_atom": 172}, {"atoms": "Si2–O7", "group": "OH", "length_ang": 1.613, "bond_order": 0.86, "charge": -1.04, "hydrogen_bonds_accepted": 0, "angle_from_the_leaving_atom": 92}], "other_changing_bonds": [{"atoms": "O7–H22", "length_ang": 1.169, "bond_order": 0.46}, {"atoms": "O14–H22", "length_ang": 1.254, "bond_order": 0.4}]}, {"point": "intermediate 3", "what": "an adduct", "molecules": "Si₂H₇NO₃F⁻ + C₄H₁₂N⁺ + 3 H₂O", "free_energy_at_25_C_kJ_per_mol": {"ωB97M-V": -8.4, "PBE0-D3(BJ)": -1.8, "r²SCAN-D4": -8.5, "LC-ωPBE-D3(BJ)": -4.9, "ωB97M-V in C-PCM": -4.5}, "energy_without_thermal_terms_by_ωB97M-V_kJ_per_mol": -90.0, "centre": "Si2", "centre's_charge": 1.85, "centre's_neighbours": [{"atoms": "Si2–N5", "group": "NH₂(Si), which leaves", "length_ang": 2.086, "bond_order": 0.33, "charge": -0.94, "hydrogen_bonds_accepted": 0}, {"atoms": "Si2–O1", "group": "OH", "length_ang": 1.684, "bond_order": 0.69, "charge": -0.93, "hydrogen_bonds_accepted": 0, "angle_from_the_leaving_atom": 83}, {"atoms": "Si2–O3", "group": "OH", "length_ang": 1.695, "bond_order": 0.65, "charge": -0.9, "hydrogen_bonds_accepted": 1, "angle_from_the_leaving_atom": 84}, {"atoms": "Si2–F4", "group": "F", "length_ang": 1.724, "bond_order": 0.5, "charge": -0.65, "hydrogen_bonds_accepted": 0, "angle_from_the_leaving_atom": 171}, {"atoms": "Si2–O7", "group": "O", "length_ang": 1.601, "bond_order": 0.9, "charge": -1.07, "hydrogen_bonds_accepted": 2, "angle_from_the_leaving_atom": 90}]}, {"point": "saddle 4", "what": "Between the two ends of its descents, Si2–N5 breaks.", "unstable_mode_per_cm": "177i", "that_mode_mostly_changes": ["Si2–N5"], "free_energy_at_25_C_kJ_per_mol": {"ωB97M-V": -7.1, "PBE0-D3(BJ)": 1.4, "r²SCAN-D4": -6.7, "LC-ωPBE-D3(BJ)": -0.6, "ωB97M-V in C-PCM": -10.3}, "energy_without_thermal_terms_by_ωB97M-V_kJ_per_mol": -82.0, "centre": "Si2", "centre's_charge": 1.87, "centre's_neighbours": [{"atoms": "Si2–N5", "group": "NH₂(Si), which leaves", "length_ang": 2.335, "bond_order": 0.22, "charge": -0.96, "hydrogen_bonds_accepted": 0}, {"atoms": "Si2–O1", "group": "OH", "length_ang": 1.672, "bond_order": 0.7, "charge": -0.91, "hydrogen_bonds_accepted": 0, "angle_from_the_leaving_atom": 80}, {"atoms": "Si2–O3", "group": "OH", "length_ang": 1.683, "bond_order": 0.67, "charge": -0.9, "hydrogen_bonds_accepted": 1, "angle_from_the_leaving_atom": 80}, {"atoms": "Si2–F4", "group": "F", "length_ang": 1.693, "bond_order": 0.53, "charge": -0.64, "hydrogen_bonds_accepted": 0, "angle_from_the_leaving_atom": 170}, {"atoms": "Si2–O7", "group": "O", "length_ang": 1.587, "bond_order": 0.94, "charge": -1.07, "hydrogen_bonds_accepted": 2, "angle_from_the_leaving_atom": 88}]}, {"point": "the products' complex", "molecules": "SiH₂O₃F⁻ + C₄H₁₂N⁺ + SiH₅N + 3 H₂O", "free_energy_at_25_C_kJ_per_mol": {"ωB97M-V": -52.9, "PBE0-D3(BJ)": -54.4, "r²SCAN-D4": -57.4, "LC-ωPBE-D3(BJ)": -49.7, "ωB97M-V in C-PCM": -56.4}, "energy_without_thermal_terms_by_ωB97M-V_kJ_per_mol": -122.9, "centre": "Si2", "centre's_charge": 1.91, "centre's_neighbours": [{"atoms": "Si2–N5", "group": "NH₂(Si), which leaves", "length_ang": 3.817, "bond_order": 0, "charge": -1.0, "hydrogen_bonds_accepted": 1}, {"atoms": "Si2–O1", "group": "OH", "length_ang": 1.644, "bond_order": 0.73, "charge": -0.95, "hydrogen_bonds_accepted": 0}, {"atoms": "Si2–O3", "group": "O", "length_ang": 1.577, "bond_order": 0.98, "charge": -1.09, "hydrogen_bonds_accepted": 2}, {"atoms": "Si2–F4", "group": "F", "length_ang": 1.644, "bond_order": 0.57, "charge": -0.61, "hydrogen_bonds_accepted": 0}, {"atoms": "Si2–O7", "group": "OH", "length_ang": 1.639, "bond_order": 0.74, "charge": -0.95, "hydrogen_bonds_accepted": 0}]}], "barrier": {"at_25_C_kJ_per_mol": {"ωB97M-V": 60.6, "PBE0-D3(BJ)": 65.0, "r²SCAN-D4": 58.4, "LC-ωPBE-D3(BJ)": 66.6, "ωB97M-V in C-PCM": 46.5}, "range_over_the_methods_kJ_per_mol": 20.1, "that_range_as_percent_of_ωB97M-V's_barrier": 33, "by_ωB97M-V_it_runs": "from the reactants' complex to saddle 1", "its_parts_by_ωB97M-V_kJ_per_mol": {"energy_in_a_vacuum": -12.2, "the_continuum": 57.4, "zero_point_energy": 3.2, "thermal_enthalpy": -8.4, "minus_T_times_entropy": 20.7}, "the_same_rise_by_the_structures'_B3LYP-D4_kJ_per_mol": 73.1}, "rates": [{"celsius": 25, "barrier_by_ωB97M-V_kJ_per_mol": 60.6, "log10_of_the_rate_per_second_with_1_mol_per_L_of_etchant_with_its_parts_together": {"ωB97M-V": 2.2, "PBE0-D3(BJ)": 1.4, "r²SCAN-D4": 2.6, "LC-ωPBE-D3(BJ)": 1.1, "ωB97M-V in C-PCM": 4.6}}, {"celsius": 80, "barrier_by_ωB97M-V_kJ_per_mol": 63.5, "log10_of_the_rate_per_second_with_1_mol_per_L_of_etchant_with_its_parts_together": {"ωB97M-V": 3.5, "PBE0-D3(BJ)": 2.8, "r²SCAN-D4": 3.8, "LC-ωPBE-D3(BJ)": 2.6, "ωB97M-V in C-PCM": 5.6}}], "net_reaction": {"about": "That bond's reaction with the neutral reagent, between separate molecules in the continuum with no explicit water, each at 1 mol/L but for water, which is pure. Against eight measured equilibria, ωB97M-V's net reactions are 28 kJ/mol (109%) too favourable for the four in which HF replaces a borate's OH, and 6 (47%) off on average for the rest.", "smiles": "O + O[Si](O)(F)N[SiH3] >> N[SiH3] + O[Si](O)(O)F", "free_energy_at_25_C_kJ_per_mol": {"ωB97M-V": -35.7, "PBE0-D3(BJ)": -33.5, "r²SCAN-D4": -38.8, "LC-ωPBE-D3(BJ)": -32.1, "CCSD(T)": -34.9, "ωB97M-V in C-PCM": -40.0}, "energy_without_thermal_terms_by_ωB97M-V_kJ_per_mol": -18.3}, "other_saddles_or_held_points": {"about": "These are the structures' own B3LYP-D4 energies, with no thermal terms, above the reactants' complex. None is on the paths above.", "list": [{"between": ["intermediate 3", "intermediate 1"], "is_a_saddle": true, "energy_kJ_per_mol": 61.8, "changing_bonds_ang": ["N–H 1.20", "O–H 1.33"]}, {"between": ["the reactants' complex", "an adduct"], "is_a_saddle": true, "energy_kJ_per_mol": 62.3, "changing_bonds_ang": ["Si–O 2.26", "O–H 1.03", "O–H 1.54"]}]}, "starts_in_the_search": 8980, "series": ["Si–NHSiH₃, with OH or F on the centre, in which what changes is the number of F groups on the centre", "Si(OH)₂F–NHSiH₃ with each etchant"], "structures_ang": {"the separate cluster": ["O 1.959 0.740 -1.423", "Si 1.057 0.473 -0.090", "O 0.198 1.749 0.450", "F 2.207 0.160 1.001", "N -0.049 -0.793 -0.254", "Si -1.603 -1.010 0.503", "H 1.513 0.942 -2.260", "H 0.645 2.540 0.787", "H 0.229 -1.545 -0.888", "H -1.541 -0.565 1.915", "H -2.675 -0.238 -0.178", "H -1.939 -2.452 0.436"], "the reactants' complex": ["O 1.181 -0.014 -1.925", "Si 1.942 0.974 -0.948", "O 2.501 0.347 0.461", "F 3.311 1.485 -1.703", "N 1.064 2.390 -0.521", "Si 1.146 3.332 0.927", "O -1.244 0.560 -2.867", "C -2.100 0.882 0.790", "N -1.787 -0.468 1.360", "C -0.668 -0.344 2.350", "C -1.375 -1.391 0.253", "C -3.002 -1.016 2.046", "O 1.240 -2.625 -1.604", "O 2.098 -2.285 0.949", "O 2.030 -0.296 -4.453", "H -0.348 0.351 -2.479", "H 2.338 -0.611 0.668", "H 0.473 2.778 -1.256", "H 0.454 4.620 0.675", "H 0.493 2.671 2.086", "H 2.553 3.604 1.322", "H -1.849 0.534 -2.112", "H -2.400 1.546 1.610", "H -2.918 0.773 0.068", "H -1.201 1.267 0.295", "H 0.212 0.052 1.833", "H -0.984 0.339 3.147", "H -0.455 -1.338 2.759", "H -2.209 -1.480 -0.453", "H -1.133 -2.368 0.687", "H -0.499 -0.967 -0.247", "H -2.756 -2.003 2.454", "H -3.810 -1.097 1.309", "H -3.286 -0.329 2.852", "H 1.919 -2.971 -2.201", "H 1.226 -1.631 -1.764", "H 1.337 -2.416 1.534", "H 1.772 -2.532 0.044", "H 2.987 -0.151 -4.444", "H 1.748 -0.172 -3.504"], "saddle 1": ["O 0.508 -1.955 -0.906", "Si 0.491 -0.867 -2.152", "O -0.115 0.626 -1.833", "F -0.898 -1.477 -2.848", "N 1.506 -1.118 -3.520", "Si 3.173 -0.770 -3.801", "O 2.397 -0.084 -1.303", "C -1.314 -0.703 1.884", "N -2.398 0.274 1.541", "C -2.977 -0.076 0.202", "C -1.825 1.659 1.488", "C -3.473 0.218 2.583", "O 1.487 2.047 -0.325", "O 2.306 -1.395 1.146", "O 1.816 1.096 2.068", "H 2.693 -0.612 -0.535", "H 0.433 1.267 -1.284", "H 1.022 -1.528 -4.318", "H 4.122 -1.524 -2.944", "H 3.426 -1.216 -5.203", "H 3.531 0.669 -3.748", "H 2.167 0.848 -0.904", "H -0.893 -0.427 2.857", "H -0.545 -0.657 1.107", "H -1.753 -1.707 1.926", "H -3.383 -1.093 0.256", "H -3.772 0.642 -0.031", "H -2.177 -0.020 -0.545", "H -1.041 1.682 0.723", "H -1.403 1.897 2.472", "H -2.630 2.359 1.236", "H -3.030 0.472 3.553", "H -4.254 0.940 2.317", "H -3.883 -0.799 2.605", "H 1.678 1.543 1.163", "H 1.881 2.886 -0.602", "H 1.131 -1.825 -0.163", "H 2.141 -0.524 1.599", "H 2.893 -1.908 1.720", "H 0.961 1.160 2.518"], "intermediate 1": ["O 3.039 -0.683 -2.401", "Si 1.499 -0.184 -1.883", "O 1.085 1.421 -2.244", "F 0.851 -0.658 -3.467", "N 0.385 -1.302 -1.163", "Si -0.751 -2.311 -1.969", "O 2.117 0.286 -0.317", "C -0.570 0.994 2.048", "N -1.959 0.783 1.525", "C -2.012 1.164 0.075", "C -2.333 -0.661 1.677", "C -2.920 1.630 2.302", "O 2.706 -1.554 1.538", "O 0.976 3.532 -0.524", "O 4.100 -2.646 -0.695", "H 3.040 -1.006 -3.314", "H 0.684 1.535 -3.118", "H 0.402 -1.370 -0.148", "H -1.462 -3.090 -0.916", "H -0.139 -3.295 -2.901", "H -1.788 -1.566 -2.732", "H 2.824 0.945 -0.350", "H 0.122 0.382 1.461", "H -0.548 0.698 3.104", "H -0.319 2.056 1.945", "H -3.034 1.004 -0.287", "H -1.734 2.220 -0.016", "H -1.305 0.534 -0.475", "H -3.344 -0.803 1.277", "H -2.302 -0.918 2.742", "H -1.613 -1.268 1.117", "H -2.864 1.341 3.358", "H -3.930 1.458 1.911", "H -2.636 2.682 2.177", "H 2.448 -0.849 0.882", "H 1.884 -2.030 1.728", "H 0.957 3.150 0.366", "H 1.013 2.750 -1.127", "H 3.661 -2.398 0.146", "H 3.767 -1.972 -1.329"], "saddle 2": ["O 1.576 -3.614 0.122", "Si 0.863 -2.117 -0.180", "O 1.065 -1.366 -1.681", "F -0.561 -2.917 -0.789", "N 2.480 -1.275 0.388", "Si 3.269 -1.877 1.850", "O -0.072 -1.419 1.003", "C -2.602 -0.032 -1.431", "N -2.423 1.217 -0.621", "C -3.300 2.300 -1.171", "C -0.990 1.653 -0.687", "C -2.798 0.946 0.806", "O 2.325 1.240 0.577", "O 0.629 0.784 2.525", "O 2.206 1.149 -2.142", "H 0.987 -4.360 -0.066", "H 0.360 -1.587 -2.306", "H 3.143 -1.370 -0.390", "H 4.147 -3.035 1.564", "H 4.110 -0.790 2.415", "H 2.246 -2.246 2.853", "H 0.275 -0.692 1.567", "H -2.317 0.185 -2.468", "H -3.655 -0.331 -1.379", "H -1.959 -0.815 -1.015", "H -3.154 3.206 -0.571", "H -4.343 1.966 -1.112", "H -3.016 2.482 -2.214", "H -0.734 1.853 -1.733", "H -0.365 0.847 -0.291", "H -0.872 2.559 -0.082", "H -3.847 0.631 0.835", "H -2.658 1.868 1.383", "H -2.147 0.153 1.189", "H 2.293 1.337 -1.172", "H 3.193 1.539 0.887", "H 1.132 0.614 3.334", "H 1.310 1.079 1.845", "H 2.394 -0.017 0.482", "H 1.810 0.251 -2.125"], "intermediate 2": ["O 1.580 -3.638 0.103", "Si 0.687 -2.234 -0.139", "O 0.696 -1.488 -1.617", "F -0.703 -3.133 -0.547", "N 2.441 -1.327 0.358", "Si 3.248 -1.902 1.848", "O -0.093 -1.518 1.133", "C -2.670 -0.020 -1.448", "N -2.488 1.203 -0.599", "C -3.357 2.306 -1.122", "C -1.052 1.632 -0.643", "C -2.873 0.890 0.816", "O 2.226 1.505 0.394", "O 0.781 0.734 2.364", "O 2.053 0.832 -2.087", "H 1.062 -4.447 -0.022", "H 1.256 -0.687 -1.775", "H 3.068 -1.504 -0.434", "H 4.178 -2.994 1.495", "H 4.011 -0.768 2.423", "H 2.237 -2.355 2.823", "H 0.291 -0.737 1.603", "H -2.379 0.225 -2.476", "H -3.725 -0.316 -1.408", "H -2.031 -0.817 -1.053", "H -3.063 2.520 -2.156", "H -3.211 3.192 -0.492", "H -4.402 1.976 -1.082", "H -0.787 1.857 -1.682", "H -0.436 0.815 -0.261", "H -0.936 2.523 -0.015", "H -3.923 0.576 0.829", "H -2.736 1.793 1.421", "H -2.226 0.084 1.179", "H 2.169 1.161 -1.122", "H 3.089 1.863 0.645", "H 1.332 0.664 3.157", "H 1.392 1.115 1.629", "H 2.345 -0.279 0.384", "H 2.951 0.699 -2.423"], "saddle 3": ["O 0.076 -3.632 1.590", "Si -0.204 -2.165 0.816", "O -0.431 -2.203 -0.858", "F -1.896 -2.261 1.105", "N 1.788 -2.302 0.345", "Si 2.909 -2.629 1.703", "O 0.012 -0.761 1.580", "C -2.787 0.876 -0.330", "N -1.824 2.014 -0.491", "C -2.458 3.093 -1.315", "C -0.583 1.522 -1.174", "C -1.467 2.560 0.859", "O 2.808 0.448 -0.986", "O 1.956 0.679 1.446", "O 1.221 -0.991 -2.775", "H -0.715 -4.006 2.004", "H -1.364 -2.170 -1.113", "H 1.872 -3.048 -0.355", "H 3.115 -4.091 1.769", "H 4.196 -1.956 1.414", "H 2.348 -2.115 2.965", "H 0.954 -0.072 1.511", "H -2.313 0.101 0.281", "H -3.028 0.483 -1.325", "H -3.692 1.253 0.161", "H -1.738 3.913 -1.428", "H -3.358 3.444 -0.797", "H -2.718 2.675 -2.294", "H -0.859 1.139 -2.163", "H -0.147 0.726 -0.564", "H 0.118 2.360 -1.269", "H -2.385 2.910 1.346", "H -0.765 3.391 0.723", "H -1.003 1.760 1.446", "H 1.806 -0.463 -2.186", "H 2.499 0.596 -0.024", "H 1.637 1.576 1.613", "H 3.748 0.225 -0.928", "H 2.060 -1.443 -0.150", "H 0.609 -1.434 -2.148"], "intermediate 3": ["O -0.757 3.285 -2.442", "Si -0.242 1.952 -1.551", "O 1.398 1.923 -1.121", "F -0.672 2.708 -0.062", "N 0.456 1.288 -3.401", "Si -0.826 0.551 -4.403", "O -1.133 0.628 -1.424", "C 1.521 -1.743 2.180", "N 0.311 -1.008 2.672", "C 0.186 0.293 1.938", "C 0.449 -0.745 4.141", "C -0.913 -1.839 2.425", "O -3.102 0.364 0.250", "O -0.058 -1.729 -1.331", "O 2.516 -0.655 -1.291", "H -1.180 3.958 -1.890", "H 1.549 2.268 -0.229", "H 0.922 2.064 -3.882", "H -0.403 0.643 -5.824", "H -2.092 1.289 -4.238", "H -0.960 -0.871 -4.036", "H 1.194 0.600 -3.216", "H 1.405 -1.922 1.106", "H 2.405 -1.123 2.369", "H 1.596 -2.693 2.723", "H 0.064 0.082 0.872", "H -0.693 0.825 2.319", "H 1.094 0.882 2.111", "H 1.345 -0.134 4.303", "H -0.445 -0.212 4.485", "H 0.544 -1.707 4.660", "H -1.788 -1.284 2.785", "H -0.807 -2.784 2.971", "H -0.996 -2.023 1.349", "H -2.312 0.498 -0.374", "H -2.706 0.204 1.118", "H -0.270 -2.163 -2.169", "H -0.492 -0.809 -1.392", "H 1.657 -1.139 -1.314", "H 2.234 0.279 -1.187"], "saddle 4": ["O -1.131 3.036 -1.798", "Si -0.247 1.826 -1.055", "O 1.423 1.944 -1.222", "F -0.288 2.543 0.479", "N -0.009 1.187 -3.288", "Si -1.518 1.049 -4.186", "O -0.887 0.401 -0.780", "C 1.282 -1.546 3.829", "N 0.585 -1.039 2.604", "C 1.600 -0.649 1.571", "C -0.248 0.156 2.958", "C -0.300 -2.116 2.051", "O -3.140 0.077 0.495", "O 0.124 -1.806 -1.665", "O 2.624 -0.559 -1.843", "H -1.455 3.706 -1.179", "H 1.853 2.318 -0.438", "H 0.636 1.862 -3.708", "H -1.861 2.385 -4.721", "H -2.590 0.554 -3.296", "H -1.380 0.098 -5.321", "H 0.502 0.304 -3.219", "H 1.883 -2.420 3.551", "H 1.926 -0.748 4.218", "H 0.525 -1.823 4.572", "H 2.202 -1.531 1.323", "H 1.067 -0.288 0.687", "H 2.233 0.143 1.988", "H 0.411 0.926 3.376", "H -0.730 0.525 2.047", "H -0.997 -0.149 3.698", "H -0.807 -1.727 1.161", "H -1.032 -2.392 2.818", "H 0.324 -2.978 1.788", "H -2.276 0.226 -0.007", "H -3.835 0.178 -0.171", "H -0.269 -1.977 -2.533", "H -0.303 -0.939 -1.342", "H 1.800 -1.098 -1.819", "H 2.302 0.341 -1.625"], "the products' complex": ["O 0.590 -1.018 -2.081", "Si -0.942 -1.537 -1.787", "O -2.076 -0.443 -1.848", "F -1.191 -2.670 -2.952", "N 1.322 -3.865 0.218", "Si 2.505 -2.886 1.049", "O -0.941 -2.382 -0.383", "C -0.475 0.256 2.091", "N 0.167 1.450 1.452", "C -0.753 2.016 0.413", "C 0.444 2.489 2.495", "C 1.453 1.034 0.804", "O -1.767 1.918 -2.890", "O 0.917 1.570 -2.856", "O -3.750 -0.076 0.163", "H 0.726 -0.082 -2.377", "H 1.624 -4.237 -0.686", "H 0.936 -4.644 0.759", "H 2.968 -1.848 0.102", "H 3.688 -3.647 1.537", "H 1.840 -2.263 2.217", "H -0.122 -2.916 -0.170", "H -1.426 0.570 2.537", "H 0.201 -0.132 2.862", "H -0.646 -0.502 1.319", "H -0.257 2.870 -0.062", "H -0.967 1.238 -0.326", "H -1.678 2.335 0.906", "H -0.506 2.773 2.964", "H 0.905 3.357 2.009", "H 1.125 2.063 3.241", "H 2.111 0.616 1.575", "H 1.913 1.917 0.345", "H 1.229 0.282 0.041", "H -1.920 0.989 -2.513", "H -2.169 1.910 -3.771", "H 1.282 1.634 -3.752", "H -0.046 1.799 -2.950", "H -3.219 0.284 0.888", "H -3.094 -0.223 -0.582"]}, "run_times": ["search by a learned potential (OrbMol-v2) plus a model of solvation (40 atoms): 802 s on 32 vCPUs (AMD EPYC).", "convergence of saddles, with the descents to their ends, by B3LYP-D4 in C-PCM water, in PySCF, 7 runs (40 atoms): 730 to 2,401 s each on 16 vCPUs (AMD EPYC).", "relaxation of the lowest candidates by B3LYP-D4 in C-PCM water, in PySCF, 5 runs (40 atoms): 1,002 to 1,848 s each on 16 vCPUs (AMD EPYC).", "vibrations by B3LYP-D4 in C-PCM water, in PySCF, 9 runs (40 atoms): 1,529 to 2,774 s each on 32 vCPUs (AMD EPYC, Intel Xeon).", "def2-TZVPD single points in PySCF, in four functionals in SMD water, and in ωB97M-V also in C-PCM and a vacuum, 11 runs (40 atoms): 1,264 to 3,350 s each on 8 vCPUs (AMD EPYC, Intel Xeon).", "search by a learned potential (OrbMol-v2) plus a model of solvation, 2 runs (12 to 28 atoms): 90 to 2,044 s each on 16 vCPUs (AMD EPYC).", "relaxation of the lowest candidates by B3LYP-D4 in C-PCM water, in PySCF, 4 runs (3 to 12 atoms): 17 to 185 s each on 4 vCPUs (AMD EPYC).", "vibrations by B3LYP-D4 in C-PCM water, in PySCF, 4 runs (3 to 12 atoms): 7 to 370 s each on 4 vCPUs (AMD EPYC).", "relaxation of the lowest candidates by B3LYP-D4 in C-PCM water, in PySCF (28 atoms): 419 s on 8 vCPUs (AMD EPYC).", "vibrations by B3LYP-D4 in C-PCM water, in PySCF (28 atoms): 659 s on 16 vCPUs (AMD EPYC).", "search by a learned potential (OrbMol-v2) plus a model of solvation, 3 runs (3 to 8 atoms): 10 to 142 s each on 4 vCPUs (AMD EPYC).", "def2-TZVPD single points in PySCF, in four functionals in SMD water, and in ωB97M-V also in C-PCM and a vacuum, 5 runs (3 to 28 atoms): 18 to 758 s each on 4 vCPUs (AMD EPYC)."]}